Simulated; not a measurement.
{"formula": "TiCoAs", "space_group": "Pnma", "property": "orbital make-up of the electronic states", "method": {"name": "r²SCAN, with Löwdin's projections of the states", "program": "our DFT code", "known_error": "In our tests on 61 crystals, our DFT code and VASP agreed within 0.05 eV on a centre and 1 point on a share nine times in ten, but another choice of orbitals often changes a share by 10 to 60% of itself, and typically moves a centre by 0.1 eV, or by 0.3 for an early metal's d and 0.7 for a metal's p."}, "notes": ["Our DFT code projects the states on free atoms' orbitals, made orthogonal by Löwdin's method, and our own script averages over energy, so counts and shares are approximate.", "A shell's centre is the mean energy of the middle 80% of its filled states, over all its element's atoms, and its marks are the means around their 10% and 90% points. Its count includes its share of the bonds, so a formally empty shell has one too.", "Energies are from the Fermi level, and states are counted down to −12 eV, or −17 for Ti 3d, As 4s and As 4p. A shell may have gaps between its marks, so its centre is a mean and needn't be a level. Weight in a distant band can pull a mark far out, and the centre too.", "Densities of states are of both spins, and are converged to about 5%, except beside narrow peaks and in dips. Those at the Fermi level are averaged over about 0.1 eV, so beside a steep edge they take in its tail.", "The rest of the states lies in shells that aren't named, such as most elements' outer s, or in no orbital, as between the atoms. Most metals' empty p shells aren't projected on, so their neighbours' counts and shares take in part of that weight.", "The remaining notes are on the crystal's structure and ground state.", "r²SCAN puts the magnetic metals Cr, Fe and Co too low in energy beside many of their compounds, so one that has been made can seem unstable, most of all where that element is among its competing phases."], "values": {"filled_shells": {"Ti 3d": {"electrons_per_atom": 3.0, "centre_eV": -2.32, "lower_mark_eV": -6.3, "upper_mark_eV": -0.4}, "Co 3d": {"electrons_per_atom": 8.0, "centre_eV": -1.93, "lower_mark_eV": -4.2, "upper_mark_eV": -0.7}, "As 4s": {"electrons_per_atom": 1.5, "centre_eV": -12.73, "lower_mark_eV": -13.5, "upper_mark_eV": -10.3}, "As 4p": {"electrons_per_atom": 3.8, "centre_eV": -5.06, "lower_mark_eV": -6.9, "upper_mark_eV": -2.8}}, "states_at_the_fermi_level_per_eV_per_atom": 0.19, "mean_states_per_eV_per_atom_in_ranges_from_the_fermi_level": {"−1.5 to 0 eV": 1.02, "−0.3 to 0 eV": 0.53, "0 to 0.3 eV": 0.18, "0 to 1.5 eV": 0.86}, "shares_at_the_fermi_level_percent": {"Co 3d": 55, "Ti 3d": 38, "As 4p": 5, "the rest": 3}, "states_at_the_fermi_level_per_eV_per_atom_of_its_element": {"Ti 3d": 0.21, "Co 3d": 0.31, "As 4s": 0.001, "As 4p": 0.027}}, "structure": {"cell": {"a": 6.2, "b": 3.679, "c": 6.989}, "sites": [["Ti", "4c", 0.0242, 0.25, 0.1846], ["Co", "4c", 0.1362, 0.25, 0.5623], ["As", "4c", 0.2614, 0.25, 0.8803]], "relaxed_in": "r²SCAN", "starting_structure": "a calculated one from the Materials Cloud three-dimensional crystals database, as copied in the data set Massive Atomic Diversity"}, "ground_state": {"method": "r²SCAN", "program": "our DFT code", "energy_above_hull_meV_per_atom": 95, "magnetic_order": "none"}, "notes_on_the_results": {"notes": ["Within 1.5 eV of the Fermi level the density of states, per eV and atom and averaged over about 0.1 eV, is highest (1.88) at −1.35 eV. It stays above half of that from −1.53 to −0.93 eV, which reaches beyond those 1.5 eV. Within 1.5 eV of the Fermi level it is lowest (0.15) at +0.10 eV.", "The remaining notes are on the crystal's structure and ground state.", "The crystal lies 95 meV per atom above another structure of this formula, one built by analogy with a form of TiCoSb, in space group F-43m."]}, "run_times": {"this_property": ["Our DFT code, r²SCAN single point with density of states (12 atoms, 300 k-points, 1,980-point k-mesh for the density of states): 28 s on 16 vCPUs (AMD EPYC)."]}}